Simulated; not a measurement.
{"formula": "NdMn12", "space_group": "I-4m2", "property": "Bader charges", "method": {"name": "r²SCAN, with Bader's analysis of the density", "program": "our DFT code", "known_error": "In our tests on ten compounds of lanthanides with 4f in the core, our DFT code's charge on the lanthanide was 0.03 to 0.08 e higher than VASP's, and no other element's differed by more."}, "notes": ["Sites are numbered by element in the order of the structure's list, and are given only where an element's atoms differ by 0.05 e or more.", "A Bader charge is not an oxidation state: in a salt it's usually smaller, and in an alloy it also counts how the atoms share the space.", "Our own script averages the atoms' charges, and gives any maximum of the density on a bond between two like atoms of a non-metal or metalloid to those atoms.", "Electrons between the atoms, as in an electride, count as an atom's unless the density has a maximum there.", "The remaining notes are on the crystal's structure and ground state.", "Nd is calculated as trivalent, with its 4f electrons held in the core, so their moment and levels are left out. Its PAW file is pslibrary's, regenerated with an added f projector that was set by agreement with VASP.", "r²SCAN can give a metal moments that are too large, or that the real one lacks, and can choose the wrong order.", "r²SCAN's large moments on Mn made several metals' volumes over 5% too large in our tests."], "caution": "The crystal's structure or ground state is in some doubt; see the notes after the results.", "values": {"mean_charges_e": {"Nd": 1.43, "Mn": -0.12}, "charges_of_unlike_sites_e": {"Mn1": -0.24, "Mn2": -0.17, "Mn3": 0.05}, "mean_basin_volumes_Å3": {"Nd": 20.2, "Mn": 16.1}}, "structure": {"cell": {"a": 9.167, "c": 5.069}, "sites": [["Nd", "2a", 0, 0, 0], ["Mn", "8h", 0.2455, 0.7455, 0.25], ["Mn", "8i", 0.2306, 0, 0.528], ["Mn", "8i", 0.3533, 0, 0.0384]], "relaxed_in": "r²SCAN", "starting_structure": "a measured one from the Crystallography Open Database"}, "ground_state": {"method": "r²SCAN", "program": "our DFT code", "energy_above_hull_meV_per_atom": 9, "magnetic_order_without_4f_moments": "antiferromagnetic", "kind_of_order_is_decided_in_this_method": false}, "notes_on_the_results": {"notes": ["The remaining notes are on the crystal's structure and ground state.", "Its volume ends 18% larger than in the measured structure from which it began, which is beyond the usual error.", "The crystal's relaxation began in space group I4/mmm with 13 atoms in the primitive cell, and didn't keep that symmetry.", "The magnetic order is undecided, since the runs disagree on how the lowest states rank.", "Against the structure on which the magnetic orders were first compared, the lowest one's relaxation strains the crystal by up to 1.8% and shifts atoms by up to 0.20 Å."]}, "run_times": {"this_property": ["Our DFT code, r²SCAN single point with Bader charges (26 atoms, 250 k-points, spin-polarised): 1.9 min on 16 vCPUs (AMD EPYC)."]}}